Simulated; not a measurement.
{"property": "how strain changes a point defect's energies", "host": "zinc-blende ZnSe", "formula": "ZnSe", "defect": "Se on a site of Zn", "symbol": "Se_Zn", "method": "Plane-wave PAW DFT, in a supercell of 256 sites with one k-point away from Γ, Gaussian smearing of 0.01 eV and no symmetry, at 0 K and without vibrations, dispersion or spin–orbit coupling. Each charge starts from its own lowest site, structure and spin, which a search of many sites, rebonded shapes and random moves had found in r²SCAN and HSE06, without strain. HSE06 relaxed the atoms to 0.005 eV/Å without strain, and to 0.01 at each strain of the series. DD-r²SCAN and r²SCAN each moved the atoms again, without strain. Each method has its own lattice and elastic constants, and its cutoff's middle is 390 eV in HSE06, 450 eV in DD-r²SCAN and 450 eV in r²SCAN. DD-r²SCAN is a dielectric-dependent global hybrid on r²SCAN, whose 15.6% of exact exchange is the inverse of r²SCAN's optical permittivity. G₀W₀ gives only the slope of the host's gap, on r²SCAN's orbitals and lattice and among 6×6×6 k-points. Each relaxed cell was searched for lower electronic states, with an open shell's net spin held. A strained one starts from the unstrained structure and magnetic order, so another form may come lower under strain. Dipoles come from the stress less the perfect supercell's, averaged over the defect's own symmetry. Charged formation energies have Kumagai and Oba's correction, with r²SCAN's static permittivity and its slope in the strain. Their dipoles take the band edge's own slope, in place of the program's estimated offset.", "known_error": "Against measurements, and as a share of their mean size, HSE06 missed the volumes of 12 dopants in Si, Ge, GaAs and diamond by 20% on average, the pressure shifts of 16 levels in Si, Ge, GaAs and InP by 19%, and the traceless dipoles of 6 defects in Si and diamond by 26%, with every clear sign right. Most of those levels' shifts are largely the band's own. No other host was checked, and so no oxide or nitride.", "definitions": "Strain and stress are positive in tension. The conventional cell's a lies along x and its b in the plane of x and y, and tensors are listed as xx, yy, zz, yz, xz and xy. The elastic dipole is minus the formation energy's slope in the strain, with the atoms' chemical potentials fixed. The relaxation volume is that energy's slope in the pressure, where 1 Å³ is 6.24 meV/GPa. It's the crystal's change of volume at a fixed number of sites. An atom's listed neighbours are only its nearest, and may leave out bonds that are over about a tenth longer. A charged defect's values depend on where its electrons go, and have the Fermi level tied to the valence band's top unless they name the conduction band. Where a strain splits either edge, dipoles and slopes take its mean, while the series takes the highest valence state and the lowest conduction one. Under biaxial strain the crystal is a film on the named plane with a free face, and under uniaxial stress a bar along the named direction with free sides, both by linear elasticity. Slopes are for the printed orientation under each equivalent plane or direction. The series takes at each sign the one that lowers the energy most, as if the defect could turn. Each charge is oriented and turned by itself, so the difference of two charges' printed slopes needn't be a level's.", "notes": ["By the search it can also take the charge +2, at which it wasn't strained."], "host_crystal": {"space_group": "F-43m", "a_b_c_Å": {"HSE06": [5.701, 5.701, 5.701], "DD-r²SCAN": [5.664, 5.664, 5.664], "r²SCAN": [5.667, 5.667, 5.667]}, "volume_per_atom_Å3": {"HSE06": 23.16, "DD-r²SCAN": 22.71, "r²SCAN": 22.74}, "bulk_modulus_GPa": {"HSE06": 62, "DD-r²SCAN": 67, "r²SCAN": 65}, "elastic_constants_in_HSE06_GPa": {"C11": 87, "C12": 50, "C44": 40}, "band_gap_eV": {"HSE06": 2.34, "DD-r²SCAN": 2.82, "r²SCAN": 1.88}, "gap_under_pressure_meV_per_GPa": {"HSE06": 72.1, "DD-r²SCAN": 69.9, "r²SCAN": 65.6, "G₀W₀": 77.5}, "dipole_to_add_per_unit_charge_for_the_conduction_band_in_HSE06_eV": [4.5, 4.5, 4.5, 0.0, 0.0, 0.0]}, "states": [{"charge": 1, "net_spin_μB": 1, "structure_in_HSE06": {"point_group_within_0.04_Å": "3m", "in_words": "One Se has 3 Se at 2.55 to 2.56 Å and 1 Se at 3.04 Å, and lies 0.49 Å from a site of Zn, which in the perfect crystal has 4 neighbours at a mean 2.47 Å. The largest moments, in μB, are 0.38 on Se and 0.37 on Se.", "nearest_atoms_Å": ["Se 0.00 0.00 0.00", "Se 1.25 1.25 1.84", "Se 1.25 -1.84 -1.25", "Se -1.84 1.25 -1.25", "Se -1.76 -1.76 1.76"]}, "Bader_charges_and_volumes_in_HSE06": "Se +0.29 e and 25.4 Å³; the perfect host's Se -0.86 e and 31.6 Å³; the perfect host's Zn +0.86 e and 14.7 Å³", "elastic_dipole_eV": {"HSE06": [6.3, 6.3, 6.3, 0.0, 0.0, 0.0], "DD-r²SCAN": [6.8, 6.8, 6.8, 0.2, 0.2, -0.2], "r²SCAN": [7.0, 7.0, 7.0, 0.1, 0.1, -0.1]}, "relaxation_volume_Å3": {"HSE06": 16.3, "DD-r²SCAN": 16.3, "r²SCAN": 17.1}, "relaxation_volume_with_the_Fermi_level_at_the_conduction_band_Å3": {"HSE06": 27.9, "DD-r²SCAN": 27.5, "r²SCAN": 27.6}, "slopes_of_the_formation_energy": {"meV_per_%_of_biaxial_strain": {"(0 0 1), (0 1 0), (1 0 0)": {"HSE06": -54, "DD-r²SCAN": -56, "r²SCAN": -57}}, "meV_per_%_of_strain_under_uniaxial_stress": {"[1 1 0], [1 -1 0], [1 0 -1], [0 1 1], [0 1 -1], [1 0 1]": {"HSE06": -27, "DD-r²SCAN": -28, "r²SCAN": -29}}}}, {"charge": 0, "net_spin_μB": 0, "structure_in_HSE06": {"point_group_within_0.04_Å": "3m", "in_words": "One Se has 3 Se at 2.55 Å, and lies 0.85 Å from a site of Zn, which in the perfect crystal has 4 neighbours at a mean 2.47 Å.", "nearest_atoms_Å": ["Se 0.00 0.00 0.00", "Se -2.03 1.09 -1.09", "Se 1.09 -2.04 -1.09", "Se 1.09 1.09 2.04"]}, "Bader_charges_and_volumes_in_HSE06": "Se +0.16 e and 25.8 Å³", "elastic_dipole_eV": {"HSE06": [5.6, 5.6, 5.6, -1.5, -1.5, 1.5], "DD-r²SCAN": [6.1, 6.1, 6.1, -1.5, -1.5, 1.5], "r²SCAN": [6.1, 6.1, 6.1, -1.5, -1.5, 1.5]}, "relaxation_volume_Å3": {"HSE06": 14.5, "DD-r²SCAN": 14.6, "r²SCAN": 14.9}, "slopes_of_the_formation_energy": {"meV_per_%_of_biaxial_strain": {"(0 0 1), (0 1 0), (1 0 0)": {"HSE06": -48, "DD-r²SCAN": -50, "r²SCAN": -50}}, "meV_per_%_of_strain_under_uniaxial_stress": {"[1 1 0], [1 0 -1], [0 1 -1]": {"HSE06": -39, "DD-r²SCAN": -40, "r²SCAN": -40}, "[1 -1 0], [0 1 1], [1 0 1]": {"HSE06": -9, "DD-r²SCAN": -11, "r²SCAN": -11}}}}, {"charge": -1, "net_spin_μB": 1, "structure_in_HSE06": {"point_group_within_0.04_Å": "m", "in_words": "One Se has 2 Se at 2.53 to 2.54 Å and 1 Se at 3.02 Å, and lies 1.08 Å from a site of Zn, which in the perfect crystal has 4 neighbours at a mean 2.47 Å. The host's other largest moves are Se by 0.49 Å and Se by 0.47 Å. The largest moments, in μB, are 0.56 on Se and 0.16 on Se.", "nearest_atoms_Å": ["Se 0.00 0.00 0.00", "Se 1.92 -1.53 -0.60", "Se -1.53 1.93 -0.60", "Se -1.21 -1.19 2.50"]}, "Bader_charges_and_volumes_in_HSE06": "Se -0.04 e and 27.6 Å³", "elastic_dipole_eV": {"HSE06": [4.9, 4.9, 6.2, 1.2, 1.2, -1.8], "DD-r²SCAN": [5.3, 5.3, 6.7, 1.3, 1.3, -2.1], "r²SCAN": [5.0, 5.0, 6.4, 1.3, 1.3, -2.1]}, "relaxation_volume_Å3": {"HSE06": 13.8, "DD-r²SCAN": 13.7, "r²SCAN": 13.5}, "relaxation_volume_with_the_Fermi_level_at_the_conduction_band_Å3": {"HSE06": 2.2, "DD-r²SCAN": 2.5, "r²SCAN": 3.0}, "slopes_of_the_formation_energy": {"meV_per_%_of_biaxial_strain": {"(0 0 1)": {"HSE06": -28, "DD-r²SCAN": -27, "r²SCAN": -26}, "(0 1 0), (1 0 0)": {"HSE06": -54, "DD-r²SCAN": -57, "r²SCAN": -55}}, "meV_per_%_of_strain_under_uniaxial_stress": {"[1 1 0]": {"HSE06": 4, "DD-r²SCAN": 8, "r²SCAN": 8}, "[1 -1 0]": {"HSE06": -31, "DD-r²SCAN": -35, "r²SCAN": -34}, "[1 0 -1], [0 1 -1]": {"HSE06": -15, "DD-r²SCAN": -16, "r²SCAN": -15}, "[0 1 1], [1 0 1]": {"HSE06": -39, "DD-r²SCAN": -42, "r²SCAN": -41}}}}], "levels": [{"transition": "(+1/0)", "above_the_valence_band_eV": {"HSE06": 0.56, "DD-r²SCAN": 0.69, "r²SCAN": 0.3}, "growth_of_its_distance_from_the_valence_band_meV_per_GPa": {"HSE06": -11, "DD-r²SCAN": -11, "r²SCAN": -14}, "growth_of_its_distance_from_the_conduction_band_meV_per_GPa": {"HSE06": 84, "DD-r²SCAN": 81, "r²SCAN": 79}}, {"transition": "(0/-1)", "above_the_valence_band_eV": {"HSE06": 1.92, "DD-r²SCAN": 1.98, "r²SCAN": 1.52}, "growth_of_its_distance_from_the_valence_band_meV_per_GPa": {"HSE06": -4, "DD-r²SCAN": -5, "r²SCAN": -9}, "growth_of_its_distance_from_the_conduction_band_meV_per_GPa": {"HSE06": 77, "DD-r²SCAN": 75, "r²SCAN": 74}}], "agreement_of_the_methods": "Each of the defect's volumes and slopes has 3 methods. Of the 20 that aren't close to zero, they agree on every sign, and their range is a median 6% of the largest size. They agree on the order of the charges' volumes.", "series_in_HSE06": {"hydrostatic_pressure": {"volume_change_%": [-1.5, 0.0, 1.5], "pressure_GPa": [0.97, 0.0, -0.9], "band_gap_eV": [2.405, 2.338, 2.271], "charge_+1": {"change_in_formation_energy_meV": [96, 0, -94], "the_same_at_the_conduction_band_meV": [163, 0, -161], "mean_distance_from_Se_to_its_3_nearest_Se_Å": [2.547, 2.555, 2.562]}, "charge_0": {"change_in_formation_energy_meV": [84, 0, -84], "mean_distance_from_Se_to_its_3_nearest_Se_Å": [2.543, 2.551, 2.559]}, "charge_-1": {"change_in_formation_energy_meV": [78, 0, -82], "mean_distance_from_Se_to_its_2_nearest_Se_Å": [2.528, 2.534, 2.539]}, "(+1/0)_above_the_valence_band_eV": [0.548, 0.559, 0.569], "(0/-1)_above_the_valence_band_eV": [1.913, 1.919, 1.922]}, "biaxial_strain_on_(0 0 1)_unless_another_is_named": {"strain_%": [-2.0, -1.0, 0.0, 1.0, 2.0], "stress_GPa": [-1.68, -0.82, 0.0, 0.77, 1.49], "volume_change_per_unit_strain": 0.85, "band_gap_eV": [2.349, 2.346, 2.338, 2.247, 2.16], "rise_of_the_valence_top_beyond_its_mean_slope_meV": [60, 28, 0, 51, 98], "what_spin–orbit_coupling_would_add_to_that_rise_meV": [1, 0, 0, -23, -39], "charge_+1": {"change_in_formation_energy_meV": [144, 77, 0, -8, -29], "the_same_at_the_conduction_band_meV": [156, 85, 0, -98, -206], "mean_distance_from_Se_to_its_3_nearest_Se_Å": [2.547, 2.551, 2.555, 2.559, 2.562]}, "charge_0": {"change_in_formation_energy_meV": [70, 42, 0, -53, -115], "mean_distance_from_Se_to_its_3_nearest_Se_Å": [2.543, 2.547, 2.551, 2.556, 2.56]}, "charge_-1": {"plane": ["(0 0 1)", "(0 0 1)", null, "(0 1 0)", "(0 1 0)"], "change_in_formation_energy_meV": [-20, -5, 0, -110, -225], "mean_distance_from_Se_to_its_2_nearest_Se_Å": [2.52, 2.527, 2.534, 2.536, 2.538]}, "(+1/0)_above_the_valence_band_eV": [0.485, 0.524, 0.559, 0.514, 0.473], "(0/-1)_above_the_valence_band_eV": [1.829, 1.873, 1.919, 1.862, 1.809]}, "uniaxial_stress_along_[1 1 0]_unless_another_is_named": {"strain_%": [-1.0, 0.0, 1.0], "stress_GPa": [-0.81, 0.0, 0.78], "volume_change_per_unit_strain": 0.43, "band_gap_eV": [2.31, 2.338, 2.292], "rise_of_the_valence_top_beyond_its_mean_slope_meV": [45, 0, 26], "what_spin–orbit_coupling_would_add_to_that_rise_meV": [-20, 0, -5], "charge_+1": {"direction": ["[1 1 0]", null, "[1 -1 0]"], "change_in_formation_energy_meV": [69, 0, -7], "the_same_at_the_conduction_band_meV": [42, 0, -52], "mean_distance_from_Se_to_its_3_nearest_Se_Å": [2.555, 2.555, 2.559]}, "charge_0": {"direction": ["[1 -1 0]", null, "[1 1 0]"], "change_in_formation_energy_meV": [5, 0, -41], "mean_distance_from_Se_to_its_3_nearest_Se_Å": [2.548, 2.551, 2.552]}, "charge_-1": {"direction": ["[1 1 0]", null, "[0 1 1]"], "change_in_formation_energy_meV": [-52, 0, -69], "mean_distance_from_Se_to_its_2_nearest_Se_Å": [2.533, 2.534, 2.537]}, "(+1/0)_above_the_valence_band_eV": [0.495, 0.559, 0.525], "(0/-1)_above_the_valence_band_eV": [1.863, 1.919, 1.892]}}, "run_times": ["HSE06 relaxation and search for lower states of the perfect supercell, in the DFT code (256 atoms): 89 s on one H100.", "HSE06 relaxation and search for lower states, in the DFT code, 3 runs (256 atoms): 111 to 134 s each on one H100.", "HSE06 relaxations and searches for lower states under strain of the perfect supercell, in the DFT code, 6 runs (256 atoms): 170 to 333 s each on one H100.", "HSE06 relaxations and searches for lower states under strain, in the DFT code, 3 runs (256 atoms): 740 to 892 s each on one H100.", "DD-r²SCAN relaxation and search for lower states of the perfect supercell, in the DFT code (256 atoms): 132 s on one H100.", "DD-r²SCAN relaxation and search for lower states, in the DFT code, 3 runs (256 atoms): 155 to 171 s each on one H100.", "r²SCAN relaxation and search for lower states of the perfect supercell, in the DFT code (256 atoms): 343 s on 32 vCPUs (Intel Xeon).", "r²SCAN relaxation and search for lower states, in the DFT code, 3 runs (256 atoms): 909 to 1,294 s each on 32 vCPUs (AMD EPYC 9755)."]}